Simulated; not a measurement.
{"formula": "Fr3MoF8", "space_group": "I-42m", "property": "relaxed structure and formation energy", "method": {"name": "r²SCAN+U (U = 2.7 eV on Mo)", "program": "dft", "known_error": "On oxides and halides with a U in our tests, it missed measured formation enthalpies by 0.03 eV per atom and volumes by 1% on average."}, "notes": ["A learned potential took the relaxation's first steps, and DFT finished it. No distortion of lower symmetry was looked for, except any that an order of spins or orbitals brings, so the crystal may be unstable against one.", "The values with spin–orbit coupling rest on a further run, with no atom moved and the spins started along c. All the others leave it out.", "The hull is built from a list of measured and predicted phases of these elements, in the same method. Most of those were relaxed by a learned potential and then loosely by DFT, which in a few left the potential's cell as it was.", "The energies of the metals with a U, and of O₂, F₂ and Cl₂, each have a shift that is fitted to measured formation enthalpies.", "In our tests on fluorides of Cr and Co, the method favoured the metal's higher valence by about 0.2 eV per metal atom, which bears on the energy above the hull.", "A label such as Fr1 counts that element's sites, in the structure's order.", "The formation energy is relative to bcc Fr (a calculated form, as the solid has never been made), Mo's fitted energy and F₂'s fitted energy.", "Our list of phases has no other structure of this formula, so none was compared.", "Nearly all the compounds of Fr from which the hull is built are copies of like elements' compounds, so a missing competing phase is likelier than usual.", "Francium has no stable isotope, so this crystal is radioactive.", "The gap in r²SCAN+U may be too narrow, but a U on Mo or W can also open a gap in a crystal that is really a metal.", "r²SCAN+U can choose the wrong magnetic order, or give one to a crystal that really has none.", "A U can give moments to a compound with one d electron that really has none, as it does the metal SrVO₃, and VO₂, whose ions really pair."], "caution": "Some of these results are doubtful; see the notes after them.", "structure": {"cell": {"a": 7.264, "c": 9.186}, "sites": [["Fr", "2a", 0, 0, 0], ["Fr", "4d", 0, 0.5, 0.25], ["Mo", "2b", 0, 0, 0.5], ["F", "8i", 0.1137, 0.1137, 0.3244], ["F", "8i", 0.1879, 0.1879, 0.5649]], "relaxed_in": "r²SCAN+U (U = 2.7 eV on Mo)", "before_relaxation": {"source": "a guess, made by putting other elements into another crystal's structure, with its cell estimated from like compounds, by learned potentials and a fit to DFT's volumes", "space_group": "I-42m", "cell": {"a": 7.18, "c": 9.45}, "sites": [["Fr", "2a", 0, 0, 0], ["Fr", "4d", 0, 0.5, 0.25], ["Mo", "2b", 0, 0, 0.5], ["F", "8i", 0.1173, 0.1173, 0.3248], ["F", "8i", 0.1947, 0.1947, 0.5628]]}}, "values": {"formation_energy_eV_per_atom": -2.882, "energy_above_hull_meV_per_atom": 0, "band_gap_eV": 3.11, "gap_is_direct": false, "least_direct_gap_eV": 3.28, "density_g_per_cm3": 6.28, "volume_Å3_per_atom": 20.19, "magnetic_order": "ferromagnetic", "kind_of_order_is_decided_in_this_method": false, "net_moment_μB_per_formula_unit": 1.0, "formation_energy_with_spin_orbit_eV_per_atom": -2.883, "band_gap_with_spin_orbit_eV": 3.09, "dimensions_of_bonding": 3, "is_polar": false, "nearest_neighbours_Å": {"Mo–F": 1.99, "Fr–F": 3.0}, "neighbours": {"Fr1": "8 F (4 at 3.20 and 4 at 3.26 Å)", "Fr2": "8 F (4 at 3.00 and 4 at 3.15 Å) [4 more F at 3.92 Å]", "Mo": "8 F (4 at 1.99 and 4 at 2.02 Å) [MoF₈ triangular dodecahedron]", "F1": "1 Mo at 1.99 Å and 3 Fr (2 at 3.00 and 1 at 3.20 Å)", "F2": "1 Mo at 2.02 Å and 3 Fr (2 at 3.15 and 1 at 3.26 Å)"}, "lowest_mixture_of_other_formulas": [{"formula": "Fr2MoF7", "space_group": "C2/c", "share_of_atoms": 0.833, "formation_energy_eV_per_atom": -2.886, "structure_is_by_analogy": true}, {"formula": "FrF", "space_group": "Fm-3m", "share_of_atoms": 0.167, "formation_energy_eV_per_atom": -2.771, "structure_is_by_analogy": true}], "energy_above_that_mixture_meV_per_atom": -15}, "notes_on_the_results": {"notes": ["Another state ties with parallel spins, which are shown by convention.", "The lowest orders that were compared lie within 1 meV per magnetic atom of each other, so in this method the crystal would order only below about 10 K, if at all, unless other pairs of spins couple more strongly.", "The relaxed crystal is itself among the listed phases, one built by analogy with a form of Cs₃MoF₈.", "The magnetic order is undecided, since the lowest states are too close to rank with confidence.", "The gap depends on the order: in r²SCAN+U and on the same k-points, another state, with opposed spins and no net moment, has a gap that is 0.11 eV wider.", "Occupations of the d shells' natural orbitals, out of 1 for each spin, with U = 2.7 eV on Mo: Mo, majority 0.97, 0.31 × 3, 0.30 and minority 0.29 × 3, 0.27, 0.17.", "The electrons with a U may settle in several states, and this is the lowest that a search found in this cell.", "The band gap is indirect, from the zone-boundary point k = (0.5, 0.5, 0.5) to the zone-boundary point k = (0, 0, 1). Both edges of the gap belong to the majority spin. The least direct gap within one spin lies at a point near k = (0.17, 0, 1). Here k is in the reciprocal axes of the conventional cell."]}, "run_times": {"relaxation_and_ground_state": ["The learned potential PET-MAD, first guess at the structure, which DFT may not use (12 atoms): 7 s on 4 vCPUs (AMD EPYC).", "r²SCAN+U single point, 10 runs: from 14 s (12 atoms, 3×3×3 k-mesh, light settings) to 1.8 min (12 atoms, 192 k-points, spin-polarised) on 4 vCPUs (Intel Xeon), summing to 7.5 min.", "r²SCAN+U single point (24 atoms, 96 k-points, spin-polarised): 77 s on 16 vCPUs (Intel Xeon).", "r²SCAN+U search for the lowest filling of the orbitals, 2 runs (12 atoms, 16 k-points, spin-polarised, light settings): 18 to 21 s each on 4 vCPUs (Intel Xeon).", "r²SCAN+U relaxation (12 atoms, 75 k-points, spin-polarised, 6 steps): 53 s on 16 vCPUs (Intel Xeon).", "r²SCAN+U single point with band energies, 2 runs (12 atoms, 192 k-points, spin-polarised): 44 s (bands at 38 k-points) and 44 s (bands at 22 k-points) on 16 vCPUs (Intel Xeon).", "r²SCAN+U single point with band energies (12 atoms, 3×3×3 k-mesh, bands at 14 k-points, spin-polarised): 64 s on 4 vCPUs (Intel Xeon).", "r²SCAN+U+SOC single point with band energies (12 atoms, 3×3×3 k-mesh, bands at 14 k-points): 57 s on 16 vCPUs (Intel Xeon).", "Together these used 1.8 vCPU-hours."]}}